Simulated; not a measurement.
{"formula": "Ga27As26N", "space_group": "P1", "property": "point defect", "of": {"defect": "As on Ga's site", "site": ["Ga", "1a", 0.2599, 0.5225, 0.9256]}, "method": {"name": "HSE06 supercell at one k-point, with the atoms held where r²SCAN left them after a search in PBEsol, and corrected for its size", "program": "VASP 6.6.1, with our DFT code for the band gap and the permittivities, and pydefect 0.10.1 for the correction", "known_error": "This sort of defect wasn't checked systematically, but donors' levels deeper than 0.1 eV were 0.3 eV from measured ones on average, and anion vacancies' 0.5 eV."}, "notes": ["But for a few atoms, the crystal's cell is nearly 27 copies of a smaller one. The smaller cell's bands and phonon branches are folded into this one's zone, so a gap may be direct, or a state or mode lie at Γ, only by that folding.", "Only the nearest neighbours are listed, so longer bonds may be left out."], "caution": "Some of these results are doubtful; see the notes after them.", "values": {"host_band_gap_eV": 1.07, "stable_charges": [2, 1, 0], "further_charges_may_be_stable": true, "transition_levels": [{"charges": "+2/+1", "above_valence_band_eV": 0.58, "below_conduction_band_eV": 0.49}, {"charges": "+1/0", "above_valence_band_eV": 0.94, "below_conduction_band_eV": 0.13}]}, "structure": {"cell": {"a": 6.882, "b": 13.181, "c": 14.335, "alpha": 67.9, "beta": 85.42, "gamma": 85.01}, "sites": [["Ga", "1a", 0, 0, 0], ["Ga", "1a", 0.0177, 0.1609, 0.4059], ["Ga", "1a", 0.0405, 0.0774, 0.6989], ["Ga", "1a", 0.1148, 0.2237, 0.1156], ["Ga", "1a", 0.1475, 0.2975, 0.8168], ["Ga", "1a", 0.1812, 0.3713, 0.5194], ["Ga", "1a", 0.2198, 0.4449, 0.2231], ["Ga", "1a", 0.2599, 0.5225, 0.9256], ["Ga", "1a", 0.2938, 0.5942, 0.6295], ["Ga", "1a", 0.3386, 0.6636, 0.334], ["Ga", "1a", 0.3704, 0.7435, 0.0373], ["Ga", "1a", 0.4067, 0.8224, 0.7366], ["Ga", "1a", 0.4372, 0.8952, 0.4421], ["Ga", "1a", 0.482, 0.9686, 0.1477], ["Ga", "1a", 0.5194, 0.041, 0.8449], ["Ga", "1a", 0.573, 0.1292, 0.5289], ["Ga", "1a", 0.605, 0.1901, 0.2831], ["Ga", "1a", 0.6293, 0.2587, 0.9705], ["Ga", "1a", 0.6667, 0.3339, 0.6692], ["Ga", "1a", 0.7044, 0.3786, 0.3759], ["Ga", "1a", 0.7416, 0.4822, 0.0754], ["Ga", "1a", 0.7755, 0.5571, 0.7779], ["Ga", "1a", 0.8087, 0.6281, 0.4793], ["Ga", "1a", 0.8485, 0.6998, 0.1887], ["Ga", "1a", 0.8888, 0.7797, 0.8882], ["Ga", "1a", 0.9213, 0.8525, 0.5898], ["Ga", "1a", 0.9612, 0.9253, 0.2972], ["As", "1a", 0.0252, 0.804, 0.0298], ["As", "1a", 0.0615, 0.8817, 0.7291], ["As", "1a", 0.0897, 0.9627, 0.4333], ["As", "1a", 0.1371, 0.0294, 0.1391], ["As", "1a", 0.1745, 0.1032, 0.8408], ["As", "1a", 0.2103, 0.1797, 0.5378], ["As", "1a", 0.2466, 0.2488, 0.259], ["As", "1a", 0.2868, 0.3262, 0.9562], ["As", "1a", 0.3226, 0.3991, 0.6586], ["As", "1a", 0.368, 0.4664, 0.363], ["As", "1a", 0.3983, 0.5482, 0.066], ["As", "1a", 0.4342, 0.6257, 0.7666], ["As", "1a", 0.4671, 0.6983, 0.4716], ["As", "1a", 0.5096, 0.7718, 0.1768], ["As", "1a", 0.5456, 0.8452, 0.8783], ["As", "1a", 0.5833, 0.927, 0.577], ["As", "1a", 0.6216, 0.9983, 0.2883], ["As", "1a", 0.6572, 0.0671, 0.9875], ["As", "1a", 0.6947, 0.1435, 0.6832], ["As", "1a", 0.7669, 0.2855, 0.1136], ["As", "1a", 0.8032, 0.3612, 0.8104], ["As", "1a", 0.836, 0.4308, 0.5079], ["As", "1a", 0.8742, 0.5021, 0.2193], ["As", "1a", 0.9155, 0.5848, 0.917], ["As", "1a", 0.9494, 0.6567, 0.6188], ["As", "1a", 0.9932, 0.7295, 0.3248], ["N", "1a", 0.7264, 0.2146, 0.3984]], "relaxed_in": "r²SCAN", "starting_structure": "a calculated one from the Open Quantum Materials Database"}, "ground_state": {"method": "r²SCAN", "program": "our DFT code", "energy_above_hull_meV_per_atom": 28, "magnetic_order": "none"}, "notes_on_the_results": {"notes": ["Charges from +2 to 0 were calculated, in a supercell of 108 atoms whose images lie 13.8 Å apart. There, at one mean-value k-point, away from Γ, VASP relaxed twelve defect structures with PBEsol, and then, with r²SCAN, the best at each charge that the defect held. A relaxation stops, often at its first step in the second functional, once it is predicted to gain under 4 meV more in the first or 8 meV in the second, and that gain is counted. One that runs out of steps may have up to 50 meV left. The size correction (after Kumagai and Oba) uses a static permittivity of 14.1. Of three sites it is on the one that is lowest at a charge of +2, by 0.08 and 0.64 eV in PBEsol. Its other charges were started only there, and on another site its levels may differ. Of the 27 sites that Ga has, only three were calculated.", "VASP then ran HSE06 on three of the defect's structures and on the perfect cell, with the atoms held. Those are the states that were stable in r²SCAN or might become so, and the hybrid hasn't tested any other charge. The valence-band top is the perfect cell's highest level, moved by r²SCAN's step from its k-point to the true top, and the gap of 1.1 eV is HSE06's by our DFT code.", "As the Fermi level rises through the gap, the defect's charge goes from +2 to +1, then 0. (+2/+1) lies 0.58 eV above the valence-band top and 0.49 eV below the conduction-band bottom. (+1/0) lies 0.94 eV above the valence-band top and 0.13 eV below the conduction-band bottom. No negative state was found to be stable in the gap.", "Counting from the valence-band top, the study from r²SCAN's energies, in the same gap, has (+2/+1) at 0.44 eV; (+1/0) at 0.82 eV.", "At a charge of +2, it has 4 As at 2.48 Å, where Ga had 4 As at 2.44 Å. At a charge of +1, with one unpaired electron and 76% of the atoms' spin on five As, it has 4 As at 2.51 to 2.55 Å, where Ga had 4 As at 2.44 Å. At a charge of 0, it has 4 As at 2.56 to 2.63 Å, where Ga had 4 As at 2.44 Å.", "No run was made at a negative charge, since the search stops where PBEsol shows no level of the defect's own for more electrons, so such a state isn't ruled out.", "The remaining notes are on the crystal's structure and ground state.", "At its size, the gap in r²SCAN is typically 20 to 40% too narrow, by our tests, and can be under half the real one."]}, "run_times": {"this_property": ["Our DFT code, r²SCAN single point (54 atoms, 12 k-points): 3.2 min on 4 vCPUs (Intel Xeon Platinum 8375C).", "Our DFT code, HSE06 single point (54 atoms, 4 k-points): 11 min on 32 vCPUs (AMD EPYC).", "Our DFT code, r²SCAN single point with band energies (54 atoms, 20 k-points, bands at 4 k-points): 61 s on 16 vCPUs (AMD EPYC).", "Our DFT code, r²SCAN DFPT Γ-point phonons, permittivity and Born charges with their ground state (54 atoms, 36 k-points, further k-points of its own for the field's response): 2.4 h on 16 vCPUs (AMD EPYC).", "pydefect, finite-size charge corrections, 11 runs: 2 s each on 4 vCPUs, summing to 22 s.", "Its runs, timed or not, include those on the perfect crystal, and the semilocal search for the defect's structures."]}}